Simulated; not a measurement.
{"formula": "Ag3NiSb3S8", "space_group": "R-3m", "property": "electric field gradients and quadrupole couplings", "method": {"name": "r²SCAN", "program": "our DFT code", "known_error": "In our tests on 74 crystals, none a known magnet or with a U, 83 quadrupole couplings lay typically 10% from the measured ones, but small ones can be far off, and in four salts with nearly degenerate d orbitals Fe's Mössbauer splittings were mostly 1.6 to 3 times too large."}, "notes": ["The gradients are for atoms at rest. Vzz is the tensor's principal value of largest size. A coupling is the size of eQVzz/h, for the isotope's tabulated quadrupole moment Q (Stone, IAEA, INDC(NDS)-0833, 2021). A site's number counts its element's sites in the structure's order.", "Spin–orbit coupling is left out, which can move the gradients at and beside Sb. In our tests it moved some heavy elements' by next to nothing, and Bi's in Bi₂Se₃ by over half.", "The gradient at Ni is less sure than the known error says. In our repeats of gradients over 0.3 × 10²¹ V/m² that passed our other checks, our DFT code's and VASP's sizes differed by over a quarter at 17 of 48 sites of Ni and 12 of 44 of Ir, against 4% of all others.", "The remaining notes are on the crystal's structure and ground state.", "Without a U, r²SCAN can turn an insulating sulfide or selenide with moments into a metal, as r²SCAN did GaV₄S₈ in our tests, though most such metals had no gap in HSE06 either.", "r²SCAN can give a metal moments that are too large, or that the real one lacks, and can choose the wrong order."], "caution": "Some of these results are doubtful; see the notes after them.", "values": {"sites": {"Ag": {"Vzz_1e21_V_per_m2": 1.39, "asymmetry": 0.36}, "Ni": {"Vzz_1e21_V_per_m2": -0.15, "asymmetry": 0.32, "isotope": "61Ni", "quadrupole_coupling_size_MHz": 0.604, "highest_NQR_line_MHz": 0.307}, "Sb": {"Vzz_1e21_V_per_m2": 5.35, "asymmetry": 0.51, "isotope": "121Sb", "quadrupole_coupling_size_MHz": 70.2, "highest_NQR_line_MHz": 20.1}, "S1": {"Vzz_1e21_V_per_m2": 0.87, "asymmetry": 0.2, "isotope": "33S", "quadrupole_coupling_size_MHz": 1.47, "highest_NQR_line_MHz": 0.738}, "S2": {"Vzz_1e21_V_per_m2": -9.83, "asymmetry": 0.14, "isotope": "33S", "quadrupole_coupling_size_MHz": 16.5, "highest_NQR_line_MHz": 8.28}}}, "structure": {"cell": {"a": 7.536, "c": 18.949}, "sites": [["Ag", "9d", 0.5, 0, 0.5], ["Ni", "3a", 0, 0, 0], ["Sb", "9e", 0.5, 0, 0], ["S", "6c", 0, 0, 0.2492], ["S", "18h", 0.1544, 0.8456, 0.0767]], "relaxed_in": "r²SCAN", "starting_structure": "a calculated one from the Alexandria database"}, "ground_state": {"method": "r²SCAN", "program": "our DFT code", "energy_above_hull_meV_per_atom": 80, "magnetic_order": "antiferromagnetic"}, "notes_on_the_results": {"notes": ["By Löwdin's projections, Sb's p orbital along the axis of Vzz holds 0.76 electrons, and the two across it 0.80 each on average. These counts move charge from anions to cations, so they compare only between sites with like neighbours, and to about 0.03 electron. In our tests an imbalance of under 0.2 electron followed the gradient poorly.", "At Ag, Ni, S1 and S2, a coarser mesh of k-points may change the gradient by up to a quarter, or by 0.04 × 10²¹ V/m² where it is small.", "The gradients are those of the magnetic state, whose order, uneven filling of the orbitals or slight distortion can give a site a gradient or an asymmetry that the structure's symmetry forbids. Where it makes a site's atoms differ, the largest is given. Vzz runs from +1.21 to +1.39 at Ag. An NQR line leaves out the hyperfine field of that order, which would split it."]}, "run_times": {"this_property": ["Our DFT code, r²SCAN single point with electric field gradients, 2 runs (30 atoms, spin-polarised): 51 s (90 k-points) and 78 s (168 k-points) on 16 vCPUs (AMD EPYC).", "Our DFT code, r²SCAN single point (30 atoms, 216 k-points, spin-polarised): 2.6 min on 16 vCPUs (AMD EPYC).", "Together these used 77 vCPU-minutes."]}}